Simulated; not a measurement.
{"material": "amorphous SiO₂/largely crystalline HfO₂ with an oxide layer of 75% Ge and 25% Mg", "family": "dipole layers between amorphous silica and largely crystalline hafnia", "design": {"dopant": "Mg", "codopant": "Ge", "share": 75}, "added_cations_1e14_per_cm2": {"Ge": 5.44, "Mg": 1.81}, "method": "Learned potentials made this structure. NEP89 quenched the two films, and PET-MAD relaxed them, and then, with every mass set to 25 u, melted the middle of the stack at 5000 K, held it at 3200 K for 4.5 ps, cooled it to 1400 K in 9 ps and then to 100 K, and relaxed it. r²SCAN at 500 eV (PAW, Γ point, dipole correction) then relaxed it for up to 12 steps, towards 0.12 eV/Å. Atoms tagged 0 stayed where the potentials put them, and those tagged 2 moved as one body. The undoped stacks' and crystalline oxides' values were calculated beforehand in the DFT code, with the same PAW files. A threshold shift is the vacuum step of a blank, which is the same stack with a layer of HfO₂, less this stack's.", "check_against_measurements": "This method missed its check: for six elements, differences between mean shifts were 0.32 V off, where 0.25 was allowed and predicting no change gives 0.44. That supports a large change's direction, and not its size. The other quantities are unchecked. No measured shift was compared for Ge.", "limits": "There is no silicon channel, gate metal or fixed charge, and the layer was put at the interface by hand. The potentials have no explicit long-range electrostatics. PET-MAD's energies favour large dipoles more than r²SCAN's do, so it probably exaggerates differences between layers. The slab's free faces can set its gap. The melt's height is fixed by an assumed volume for each oxide, which the added thickness mostly repeats.", "note": "This is one small glass. Its step scatters from glass to glass by 0.6 to 1.2 V, depending on the layer, so only the mean of many is a prediction. A state's shares are as the DFT code divides it among the atoms, and another division would give other shares.", "zero_of_the_shifts": "The blank only adds HfO₂ to HfO₂, which should shift nothing, yet its vacuum step lies 0.26 ± 0.05 V from that of the stack with no layer, for an unknown cause. So the zero of these shifts is unsure by about that much, and those from the blank were mostly more negative than the measured ones. This layer's mean shift is negative from the blank and positive from the stack with no layer, so the calculation doesn't show which way it moves a threshold.", "threshold_shift_of_all_cells_V": {"mean": -0.193, "standard_error": 0.07, "cells": 127, "mean_from_the_stack_with_no_layer": 0.063}, "r2SCAN": {"vacuum_step_hafnia_less_silica_eV": -2.293, "slab_gap_eV": 3.252, "highest_filled_state_shares": {"Si": 0.04, "O": 0.95, "Hf": 0.0, "Ge": 0.0, "Mg": 0.01}, "lowest_empty_state_shares": {"Si": 0.0, "O": 0.52, "Hf": 0.29, "Ge": 0.17, "Mg": 0.01}, "threshold_shift_V": 0.785, "largest_force_left_eV_per_angstrom": 0.116, "dopants": {"Ge": {"effective_coordination_number": 3.95, "oxygen_bond_angstrom": 1.747, "share_of_its_oxygens_on_Si": 0.3, "share_of_its_oxygens_on_Hf": 0.45}, "Mg": {"effective_coordination_number": 4.14, "oxygen_bond_angstrom": 2.013, "share_of_its_oxygens_on_Si": 0.25, "share_of_its_oxygens_on_Hf": 0.62}}, "Si_O_Si_bridges": 44, "oxygens_on_one_Si": 8, "O_O_bonds": 0}, "structure_from_the_learned_potentials": {"cell_angstrom": [10.5, 10.5, 29.0], "elements": "Si O O O O O O Si O Si O O Si O Si Si O O O O O O O Si O Si Si Si O Si O O Si O Si O O O Si Si O O O O O O Si Si O O O O O O Si Si O O O O O Si Si O O O O Si O Si O Si O Hf Hf O Hf Hf Hf O O Hf Hf O O Hf Hf O Hf O O O O O O O Hf O Hf Hf O O O Hf O O O O O O Hf O O Hf O O O Hf O O O Hf O O O Hf O Hf O O O O O O O Hf Hf O Hf Hf O O O O O Ge Ge O Mg O Ge O O Ge O O O O O Ge O O Ge O Mg O", "tags": "0001010101010001011001101010100111000001011010011110001100101100101111101222212122212212112121222111122122112211111112222221122111212121122121111111111111111111111111", "positions_angstrom": [[4.192, 7.309, 6.346], [10.113, 2.678, 7.022], [5.676, 0.878, 5.224], [9.114, 2.857, 11.066], [7.445, 2.252, 6.73], [3.078, 9.401, 13.684], [2.158, 2.069, 6.501], [4.443, 8.617, 13.656], [2.629, 6.923, 6.119], [2.519, 3.586, 12.318], [1.363, 6.406, 8.447], [2.529, 7.241, 10.742], [7.486, 5.762, 8.68], [6.693, 7.176, 8.567], [5.198, 10.013, 6.043], [7.226, 9.285, 10.202], [8.448, 8.192, 6.48], [7.694, 5.043, 10.095], [8.214, 8.404, 11.167], [10.499, 6.681, 6.079], [5.989, 3.708, 5.356], [2.754, 2.618, 11.041], [0.197, 8.32, 10.202], [3.377, 1.341, 7.296], [10.376, 8.949, 12.833], [1.363, 6.176, 6.819], [9.522, 1.49, 10.294], [5.959, 2.256, 6.106], [5.788, 9.463, 13.191], [1.162, 3.162, 7.182], [6.44, 9.789, 7.064], [9.067, 5.118, 12.333], [1.112, 6.996, 9.967], [9.38, 0.12, 11.104], [8.837, 1.728, 7.327], [5.156, 6.067, 5.987], [8.263, 9.516, 8.883], [6.666, 4.734, 7.726], [5.213, 7.354, 9.184], [0.172, 5.303, 12.256], [4.788, 8.552, 5.44], [3.316, 4.974, 12.059], [4.779, 6.212, 10.23], [4.737, 2.256, 7.206], [6.794, 0.178, 10.987], [1.644, 3.34, 8.738], [6.424, 5.077, 6.132], [6.182, 0.351, 12.464], [4.839, 1.279, 12.479], [4.368, 7.288, 12.688], [0.946, 3.9, 12.512], [8.926, 6.031, 7.997], [8.643, 1.626, 8.934], [3.774, 10.405, 6.712], [7.026, 2.874, 13.582], [8.194, 4.158, 11.345], [4.245, 7.67, 7.944], [7.83, 5.786, 5.632], [5.682, 8.709, 10.009], [1.404, 4.589, 6.496], [0.757, 6.364, 13.342], [9.748, 9.039, 11.389], [8.938, 6.659, 6.486], [8.978, 0.225, 6.714], [2.374, 7.128, 17.854], [2.813, 1.052, 8.794], [0.441, 5.742, 10.736], [1.999, 2.108, 9.719], [0.606, 1.437, 10.057], [3.728, 6.432, 11.485], [4.841, 8.182, 15.221], [8.029, 9.513, 7.272], [7.668, 6.986, 19.692], [9.504, 1.536, 23.349], [4.257, 9.37, 22.248], [0.758, 7.93, 23.773], [6.005, 1.534, 23.35], [0.838, 3.196, 18.57], [9.504, 6.786, 23.348], [1.987, 10.009, 17.82], [2.506, 8.253, 21.956], [7.754, 9.372, 22.251], [2.506, 6.782, 23.345], [4.076, 4.32, 20.13], [0.752, 5.49, 23.715], [0.756, 4.119, 22.247], [9.389, 5.76, 19.589], [7.75, 5.492, 23.722], [2.572, 0.256, 19.724], [0.796, 9.544, 20.058], [7.756, 2.684, 23.775], [7.789, 4.671, 16.799], [6.006, 3.005, 21.96], [4.304, 6.867, 19.793], [7.757, 7.934, 23.776], [4.255, 7.931, 23.774], [7.754, 4.122, 22.25], [4.154, 5.6, 16.1], [7.748, 8.483, 18.121], [6.283, 0.444, 16.406], [7.766, 9.657, 20.012], [2.506, 3.002, 21.954], [4.253, 2.681, 23.774], [5.958, 0.478, 19.666], [7.751, 0.243, 23.724], [9.494, 0.283, 21.764], [2.488, 2.131, 17.481], [6.275, 7.06, 17.506], [0.758, 2.681, 23.773], [2.501, 0.278, 21.763], [2.576, 5.955, 19.768], [5.781, 4.34, 18.257], [4.248, 9.713, 20.138], [4.194, 3.146, 18.482], [4.067, 1.671, 19.798], [1.176, 5.319, 15.858], [6.481, 5.97, 14.715], [0.756, 9.369, 22.247], [9.504, 8.257, 21.96], [6.001, 0.282, 21.764], [0.752, 0.24, 23.717], [4.255, 4.12, 22.247], [2.502, 5.528, 21.762], [9.563, 9.715, 18.057], [4.566, 0.884, 15.407], [6.006, 6.783, 23.349], [6.0, 5.531, 21.762], [5.994, 5.865, 19.607], [0.878, 1.652, 19.859], [0.716, 6.913, 19.75], [4.256, 0.24, 23.719], [7.939, 1.645, 19.472], [6.006, 8.256, 21.96], [5.755, 1.85, 17.995], [9.493, 5.532, 21.763], [7.573, 3.217, 18.072], [9.566, 0.491, 19.65], [9.505, 3.007, 21.96], [2.506, 1.533, 23.347], [0.637, 8.267, 18.192], [4.255, 5.489, 23.718], [9.595, 4.074, 18.373], [7.698, 4.436, 20.034], [0.871, 4.424, 20.158], [2.527, 4.562, 18.092], [7.944, 5.124, 15.172], [2.579, 5.812, 16.733], [10.418, 1.602, 17.522], [1.228, 9.382, 14.11], [6.028, 9.802, 18.076], [1.423, 0.848, 16.812], [9.088, 6.411, 15.052], [7.719, 9.528, 16.245], [0.281, 6.632, 15.001], [6.894, 3.607, 12.139], [0.783, 8.094, 15.79], [9.451, 7.155, 17.964], [5.66, 3.121, 14.428], [7.226, 1.234, 13.443], [4.385, 1.95, 14.04], [8.248, 3.591, 14.367], [0.678, 0.388, 15.342], [5.521, 6.755, 15.936], [2.934, 2.844, 13.721], [9.258, 0.382, 16.233], [7.803, 1.724, 16.566]]}, "structure_after_r2SCAN": {"cell_angstrom": [10.5, 10.5, 29.0], "elements": "Si O O O O O O Si O Si O O Si O Si Si O O O O O O O Si O Si Si Si O Si O O Si O Si O O O Si Si O O O O O O Si Si O O O O O O Si Si O O O O O Si Si O O O O Si O Si O Si O Hf Hf O Hf Hf Hf O O Hf Hf O O Hf Hf O Hf O O O O O O O Hf O Hf Hf O O O Hf O O O O O O Hf O O Hf O O O Hf O O O Hf O O O Hf O Hf O O O O O O O Hf Hf O Hf Hf O O O O O Ge Ge O Mg O Ge O O Ge O O O O O Ge O O Ge O Mg O", "tags": "0001010101010001011001101010100111000001011010011110001100101100101111101222212122212212112121222111122122112211111112222221122111212121122121111111111111111111111111", "positions_angstrom": [[4.192, 7.309, 6.346], [10.113, 2.678, 7.022], [5.676, 0.878, 5.224], [9.036, 2.792, 11.094], [7.445, 2.252, 6.73], [2.963, 9.312, 13.612], [2.158, 2.069, 6.501], [4.344, 8.564, 13.588], [2.629, 6.923, 6.119], [2.446, 3.558, 12.272], [1.363, 6.406, 8.447], [2.454, 7.197, 10.765], [7.486, 5.762, 8.68], [6.693, 7.176, 8.567], [5.198, 10.013, 6.043], [7.193, 9.273, 10.162], [8.448, 8.192, 6.48], [7.66, 5.016, 10.087], [8.144, 8.36, 11.121], [10.499, 6.681, 6.079], [5.989, 3.708, 5.356], [2.748, 2.592, 11.019], [0.148, 8.304, 10.153], [3.377, 1.341, 7.296], [10.252, 8.803, 12.786], [1.363, 6.176, 6.819], [9.5, 1.459, 10.298], [5.959, 2.256, 6.106], [5.68, 9.428, 13.14], [1.162, 3.162, 7.182], [6.44, 9.789, 7.064], [8.983, 5.042, 12.322], [1.059, 6.974, 9.949], [9.365, 0.076, 11.095], [8.837, 1.728, 7.327], [5.156, 6.067, 5.987], [8.263, 9.516, 8.883], [6.666, 4.734, 7.726], [5.213, 7.354, 9.184], [0.076, 5.246, 12.191], [4.788, 8.552, 5.44], [3.259, 4.937, 12.035], [4.741, 6.209, 10.211], [4.737, 2.256, 7.206], [6.762, 0.162, 10.945], [1.644, 3.34, 8.738], [6.424, 5.077, 6.132], [6.081, 0.303, 12.387], [4.732, 1.214, 12.376], [4.322, 7.217, 12.668], [0.869, 3.853, 12.415], [8.926, 6.031, 7.997], [8.643, 1.626, 8.934], [3.774, 10.405, 6.712], [6.902, 2.79, 13.533], [8.108, 4.094, 11.329], [4.245, 7.67, 7.944], [7.83, 5.786, 5.632], [5.646, 8.713, 9.996], [1.404, 4.589, 6.496], [0.656, 6.278, 13.311], [9.675, 8.978, 11.336], [8.938, 6.659, 6.486], [8.978, 0.225, 6.714], [2.166, 6.859, 17.714], [2.813, 1.052, 8.794], [0.332, 5.734, 10.689], [1.98, 2.093, 9.704], [0.585, 1.438, 10.067], [3.676, 6.385, 11.451], [4.766, 8.153, 15.16], [8.029, 9.513, 7.272], [7.432, 6.664, 19.502], [9.266, 1.218, 23.136], [4.018, 9.052, 22.035], [0.519, 7.613, 23.56], [5.767, 1.217, 23.137], [0.624, 2.888, 18.39], [9.266, 6.468, 23.135], [1.759, 9.72, 17.63], [2.268, 7.935, 21.743], [7.516, 9.055, 22.038], [2.268, 6.464, 23.132], [3.856, 3.992, 19.91], [0.514, 5.172, 23.502], [0.517, 3.801, 22.034], [9.13, 5.454, 19.361], [7.512, 5.174, 23.508], [2.349, -0.051, 19.525], [0.563, 9.234, 19.858], [7.518, 2.367, 23.562], [7.673, 4.541, 16.777], [5.767, 2.687, 21.747], [4.076, 6.54, 19.639], [7.518, 7.616, 23.563], [4.016, 7.613, 23.561], [7.516, 3.804, 22.036], [3.832, 5.509, 15.77], [7.518, 8.193, 17.95], [6.061, 0.121, 16.207], [7.531, 9.345, 19.815], [2.267, 2.685, 21.741], [4.015, 2.364, 23.561], [5.726, 0.174, 19.458], [7.512, -0.075, 23.511], [9.255, -0.035, 21.551], [2.25, 1.848, 17.273], [5.991, 6.786, 17.375], [0.52, 2.363, 23.56], [2.263, -0.04, 21.55], [2.344, 5.644, 19.563], [5.518, 4.035, 17.97], [4.012, 9.398, 19.932], [3.96, 2.828, 18.262], [3.83, 1.356, 19.585], [0.824, 5.121, 15.791], [6.254, 5.782, 14.632], [0.518, 9.051, 22.034], [9.266, 7.939, 21.747], [5.762, -0.036, 21.551], [0.514, -0.078, 23.504], [4.017, 3.802, 22.034], [2.264, 5.21, 21.549], [9.325, 9.41, 17.872], [4.366, 0.756, 15.273], [5.767, 6.465, 23.136], [5.761, 5.214, 21.549], [5.753, 5.543, 19.37], [0.664, 1.349, 19.688], [0.459, 6.578, 19.553], [4.018, -0.078, 23.506], [7.7, 1.337, 19.265], [5.768, 7.938, 21.747], [5.529, 1.536, 17.811], [9.255, 5.214, 21.55], [7.328, 2.915, 17.857], [9.351, 0.211, 19.431], [9.267, 2.689, 21.747], [2.267, 1.215, 23.134], [0.401, 7.974, 18.013], [4.017, 5.171, 23.505], [9.354, 3.679, 18.262], [7.414, 4.116, 19.821], [0.693, 4.102, 19.953], [2.329, 4.28, 17.854], [7.738, 5.017, 15.145], [2.312, 5.568, 16.551], [10.176, 1.262, 17.388], [1.121, 9.181, 14.01], [5.804, 9.5, 17.882], [1.189, 0.562, 16.638], [8.824, 6.344, 14.917], [7.508, 9.219, 16.065], [0.023, 6.484, 14.918], [6.791, 3.542, 12.098], [0.574, 7.91, 15.741], [9.213, 6.857, 17.776], [5.524, 3.011, 14.361], [7.106, 1.156, 13.393], [4.249, 1.858, 13.937], [8.107, 3.498, 14.345], [0.449, 0.165, 15.158], [5.252, 6.6, 15.786], [2.822, 2.8, 13.673], [9.03, 0.072, 16.021], [7.569, 1.429, 16.37]]}, "run_times": ["melt and quench of 2 cells with the learned potential PET-MAD, 64 runs (166 atoms): 1,960 to 6,501 s each on 4 vCPUs (AMD EPYC, Intel Xeon).", "r²SCAN relaxation, 128 runs (166 atoms): 92 to 930 s each on 16 vCPUs (AMD EPYC, Intel Xeon).", "HSE06 single point, 4 runs (166 atoms): 463 to 975 s each on 16 vCPUs (AMD EPYC, Intel Xeon)."]}